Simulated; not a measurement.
{"formula": "Ti2InC", "space_group": "P6_3/mmc", "property": "phonon-limited electrical resistivity", "method": {"name": "Harmonic phonons and their coupling to the electrons by linear response in r²SCAN, without spin–orbit coupling, and then the Boltzmann equation, whose result our own script scales to the converged plasma energy", "program": "dft", "known_error": "In our tests it gave 0.35 to 1.6 times the measured resistivities of 37 compounds, and typically 0.85 times."}, "notes": ["The mesh of phonons stands for a supercell 13 Å wide. The electrons' smearing of 0.4 eV, with which the phonons were calculated, can hide a weak charge-density wave. For the sums over the Fermi surface, the phonons and their coupling were interpolated onto a much denser mesh.", "The resistivity that is given without an axis is the inverse of the conductivity's mean over directions, the mean free path is a mean too, and the plasma energy a root mean square.", "The wire is a square one along the best of three directions at right angles, whose walls scatter every electron diffusely. Wires in other directions may differ: in our two tests on cubic metals, they gave up to 7% more in NiAl, and about twice as much in ReO₃.", "In our tests on 20 superconductors, λ in r²SCAN was typically 1.5 times the value inferred from experiment."], "caution": "Some of these results are doubtful; see the notes after them.", "structure": {"cell": {"a": 3.132, "c": 14.138}, "sites": [["Ti", "4f", "1/3", "2/3", 0.5785], ["In", "2c", "1/3", "2/3", 0.25], ["C", "2a", 0, 0, 0]], "relaxed_in": "r²SCAN", "starting_structure": "a calculated one from the Materials Project"}, "values": {"resistivity_300K_microohm_cm": 12, "resistivity_by_axis_300K_microohm_cm": {"a": 8.7, "c": 42}, "resistivity_rise_300K_percent_per_K": 0.43, "resistivity_77K_microohm_cm": 1.0, "resistivity_of_8nm_wire_along_best_of_three_axes_300K_microohm_cm": 18, "current_weighted_mean_free_path_300K_nm": 18, "drude_lifetime_300K_fs": 31, "electronic_thermal_conductivity_by_wiedemann_franz_300K_W_per_m_K": 62, "plasma_energy_eV": 3.6, "plasma_energy_by_axis_eV": {"a": 4.2, "c": 1.8}, "root_mean_square_fermi_speed_1e6_m_per_s": 0.52, "states_of_both_spins_at_fermi_level_per_eV_per_atom": 0.28, "electron_phonon_coupling_lambda": 0.13, "transport_electron_phonon_coupling": 0.16, "phonon_energy_below_which_half_of_the_transport_coupling_lies_meV": 31, "phonon_energy_below_which_half_of_the_resistivity_at_77K_lies_meV": 17}, "measured": ["Measured: resistivity 20 μΩ cm (300 K).", "Measured: resistivity 20 μΩ cm (polycrystal, 295 K)."], "ground_state": {"method": "r²SCAN", "program": "dft", "energy_above_hull_meV_per_atom": 0, "magnetic_order": "none"}, "notes_on_the_results": {"notes": ["In μΩ cm, the resistivity is 1207 times the transport coupling, λ_tr, over the square of the plasma energy in eV, times 0.85 for how fully 300 K excites the phonons, and times 0.98 for the rest: the current favours the states that scatter least, and the bands change within kT of the Fermi level. The rise with temperature and the value at 77 K are by Ziman's formula, which at 77 K lay 10 to 80% above the full Boltzmann equation in our tests.", "The mean free path isn't scaled to the converged plasma energy, and its convergence with the mesh for the Fermi surface wasn't checked. With an eighth of the points on the mesh for the Fermi surface, the resistivity comes out within 1%, and the wire's differs by 3%. The full mesh's density of states is within 3% of the converged one. The phonons' own mesh wasn't refined. At q = (0, 0, 0.5) and q = (0.5, 0, 0.5) in the reciprocal axes of the cell that is given, where a distortion would double the primitive cell, the phonons are merely interpolated, so an instability there could be missed."]}, "run_times": {"this_property": ["r²SCAN single point, 2 runs (8 atoms): 5 s (128 k-points) and 9 s (1,024 k-points) on 4 vCPUs (AMD EPYC).", "r²SCAN relaxation (8 atoms, 432 k-points, 3 steps): 9 s on 4 vCPUs (AMD EPYC).", "r²SCAN DFPT electron–phonon coupling with its ground state, Boltzmann resistivity and Eliashberg equations (8 atoms, 432 k-points, 16-point q-mesh, 8,192-point fine k- and q-mesh): 24 min on 60 vCPUs (Intel Xeon).", "Together these used 24 vCPU-hours."]}}